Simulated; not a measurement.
{"formula": "Ba3Ag4Al4", "space_group": "I-43m", "property": "Bader charges", "method": {"name": "r²SCAN, with Bader's analysis of the density", "program": "our DFT code", "known_error": "In our tests on over 100 crystals, our DFT code's and VASP's mean charges of an element differed by 0.01 e in the median, and by about 0.3 e at most, in perchlorates, where our DFT code's match a calculation with all the electrons."}, "notes": ["A Bader charge is not an oxidation state: in a salt it's usually smaller, and in an alloy it also counts how the atoms share the space.", "Our own script averages the atoms' charges, and gives any maximum of the density on a bond between two like atoms of a non-metal or metalloid to those atoms.", "Electrons between the atoms, as in an electride, count as an atom's unless the density has a maximum there."], "caution": "The crystal's structure or ground state is in some doubt; see the notes after the results.", "structure": {"cell": {"a": 8.318}, "sites": [["Ba", "6b", 0, 0.5, 0.5], ["Ag", "8c", 0.1923, 0.1923, 0.1923], ["Al", "8c", 0.3757, 0.3757, 0.3757]], "relaxed_in": "r²SCAN", "starting_structure": "a calculated one from the Alexandria database"}, "values": {"mean_charges_e": {"Ba": 1.19, "Ag": -1.44, "Al": 0.55}, "mean_basin_volumes_Å3": {"Ba": 29.2, "Ag": 33.0, "Al": 17.0}}, "ground_state": {"method": "r²SCAN", "program": "our DFT code", "energy_above_hull_meV_per_atom": 60, "magnetic_order": "ferromagnetic", "kind_of_order_is_decided_in_this_method": false}, "notes_on_the_results": {"notes": ["The remaining notes are on the crystal's structure and ground state.", "Another structure of this formula, one built by analogy with a form of Ba₃Pt₄Al₄, in space group Cmcm, lies 46 meV per atom below the crystal.", "DFT often gives a metal weak moments that the real one lacks, so this one's may not be real."]}, "run_times": {"this_property": ["Our DFT code, r²SCAN single point with Bader charges (11 atoms, 7×7×7 k-mesh, spin-polarised): 2.6 min on 4 vCPUs (Intel Xeon)."]}}